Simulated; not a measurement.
{"formula": "RbNa2CeF6", "space_group": "R3", "property": "refractive index and optical absorption", "method": {"name": "r²SCAN+U by independent particles, moved to HSE06's gap, without excitons, local fields, phonons or spin–orbit coupling", "program": "dft", "known_error": "We have no test on magnets, and in our tests on 54 other crystals with direct gaps over 1.2 eV, it missed the refractive index measured below the gap by 3% on average."}, "notes": ["In a magnet one shift for all transitions is crude, and those within an ion's own shell, which colour many such crystals, are missing. r²SCAN+U misplaces the f levels of Ce, so the transitions from or to them are unreliable.", "Spin–orbit coupling, which is left out, splits a partly filled f shell, and may change the gap and this spectrum markedly.", "The onsets share the error of HSE06's gap. We have no test on such magnets, and in our tests on 44 magnetic insulators of 3d metals HSE06 missed the measured gap by 0.7 eV on average.", "Coordinates of k are in the reciprocal axes of the conventional cell.", "The remaining notes are on the crystal's structure and ground state.", "In our tests on UO₂, CeO₂ and CeF₃, the gap in r²SCAN+U was about 1 to 3 eV too narrow (against the measured gaps in Chen and Kaltsoyannis, J. Phys. Chem. C 126, 11426, 2022; Lukens et al., Chemical Science, 2023; and Itoh et al., Journal of Luminescence, 2009).", "r²SCAN+U can choose the wrong magnetic order, or give one to a crystal that really has none."], "caution": "The crystal's structure or ground state is in some doubt; see the notes after the results.", "structure": {"cell": {"a": 6.09, "c": 15.536}, "sites": [["Rb", "3a", 0, 0, 0], ["Na", "3a", 0, 0, 0.2277], ["Na", "3a", 0, 0, 0.7367], ["Ce", "3a", 0, 0, 0.5233], ["F", "9b", 0.028, 0.6902, 0.8077], ["F", "9b", 0.1192, 0.3658, 0.2958]], "relaxed_in": "r²SCAN+U (U = 1 eV on Ce)", "starting_structure": "a calculated one from the Alexandria database"}, "values": {"refractive_index_at_long_wavelengths": 1.42, "electronic_permittivity": 2.02, "refractive_index_at_589_nm": 1.43, "refractive_index_at_589_nm_by_polarisation": {"across c": 1.43, "along c": 1.42}, "birefringence_at_long_wavelengths": 0.005, "birefringence_at_589_nm": 0.005, "abbe_number": 89, "onset_of_direct_absorption_at_1_per_μm_eV": 6.17, "onset_above_band_gap_eV": 1.8, "onset_of_direct_absorption_at_10_per_μm_eV": 6.61, "direct_absorption_at_589_nm_per_μm": 0, "efficiency_of_an_ideal_solar_cell_0.5_μm_thick_by_direct_absorption_percent": 0.0}, "ground_state": {"method": "r²SCAN+U", "program": "dft", "energy_above_hull_meV_per_atom": 70, "magnetic_order": "ferromagnetic", "kind_of_order_is_decided_in_this_method": false}, "notes_on_the_results": {"notes": ["Every transition is moved up by 2.14 eV, which makes the least direct gap 4.38 eV, as in HSE06. That is also its band gap, to within 0.02 eV.", "The transition across r²SCAN+U's least direct gap, at a point near k = (0.08, 0.21, 0.09), is forbidden or nearly so: its Kane energy 2|p|²/m is under 0.01 eV. No transition at that point up to 3.0 eV higher has a mean Kane energy of 1 eV.", "Direct absorption that is under 1 per μm, but can still matter in a thick piece, begins at the least direct gap of 4.38 eV.", "Some polarisation reaches 1 per μm at 6.09 eV, and at 6.31 eV all of them do, a spread of 0.22 eV. By axis, it is first reached at 6.31 eV across c and 6.09 eV along c.", "Up to 11 eV, the mean ε₂, smoothed by 0.1 eV, has peaks of 0.32 at 6.5 eV, 0.28 at 9.0 eV and 0.76 at 9.9 eV.", "The remaining notes are on the crystal's structure and ground state.", "The magnetic order is undecided, since the lowest states are too close to rank with confidence."]}, "run_times": {"this_property": ["HSE06 single point with band energies (10 atoms, 50 k-points, bands at 4 k-points, spin-polarised): 2.1 min on 16 vCPUs (Intel Xeon).", "r²SCAN+U single point with independent-particle optics, 2 runs (10 atoms, 6×6×6 k-mesh, spin-polarised): 1.9 min (1 k-point for the optics, 28 empty bands) and 22 min (47 empty bands, k·p interpolation between the k-points) on 4 vCPUs (Intel Xeon).", "Together these used 2.1 vCPU-hours."]}}